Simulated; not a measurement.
{"formula": "Rb3CeDy2S6", "space_group": "C2/m", "property": "relaxed structure and formation energy", "method": {"name": "r²SCAN+rVV10", "program": "our DFT code", "known_error": "On compounds with a large volume per atom in our tests, it missed measured formation enthalpies by 0.06 eV per atom and volumes by 1.7% on average. Its competing phases and elements may have used any of our builds. Put on one zero, their energies agreed within 0.13 meV per atom in nine of ten, but about one magnetic run in fifty ended in another state."}, "notes": ["A learned potential took the relaxation's first steps, and DFT finished it. No distortion of lower symmetry was looked for, except any that an order of spins or orbitals brings, so the crystal may be unstable against one.", "The hull is built from a list of measured and predicted phases of these elements, in the same method. Most of those were relaxed by a learned potential and then loosely by DFT, which in a few left the potential's cell as it was.", "A label such as Rb1 counts that element's sites, in the structure's order.", "The formation energy is relative to bcc Rb, fcc Ce, hcp Dy (taken without spin, though weak 5d moments would lower that metal by about 20 meV per atom in r²SCAN with 4f frozen) and orthorhombic S₈.", "Our list of phases has no other structure of this formula, so none was compared.", "Dy is calculated as trivalent, with its 4f electrons held in the core, so their moment and levels are left out. Its PAW file is pslibrary's, regenerated with an added f projector that was set by agreement with VASP.", "Holding 4f in the core leaves false steps in formation energy from one lanthanide to the next. The energy above the hull mostly cancels these steps. r²SCAN leaves the 4f electron of trivalent Ce at the Fermi level, which can make an insulator a metal. A partly filled 4f shell has several states in r²SCAN, and a calculation can end in one that is up to 0.1 eV per atom above the lowest. A frozen 4f shell overstates the lanthanides' contraction. In our r²SCAN tests against measured cells, insulators' volumes were typically 2% too large with Pr or Nd and 1 to 2% too small with Dy to Tm, against 0.5% too large with Y, La or Lu.", "Its gap is called direct or indirect in the zone of the magnetic cell, which is twice as large as the crystal's primitive cell and folds its bands.", "Beside the open 4f shell of trivalent Ce, Eu or Yb, the gap in r²SCAN+rVV10 usually opens at the 4f levels, and was 4 to 8 times too narrow in our tests on five oxides.", "r²SCAN+rVV10 can choose the wrong magnetic order, or give one to a crystal that really has none.", "The moment on Ce is the spin alone, without the orbital moment, which opposes the spin and is usually larger."], "caution": "Some of these results are doubtful; see the notes after them.", "structure": {"cell": {"a": 7.112, "b": 12.317, "c": 7.967, "beta": 107.32}, "sites": [["Rb", "2a", 0, 0, 0], ["Rb", "4g", 0, 0.3351, 0], ["Ce", "2d", 0, 0.5, 0.5], ["Dy", "4h", 0, 0.1668, 0.5], ["S", "4i", 0.2216, 0, 0.695], ["S", "8j", 0.237, 0.3283, 0.6955]], "relaxed_in": "r²SCAN+rVV10", "before_relaxation": {"source": "a calculated one from the Alexandria database", "space_group": "C2/m", "cell": {"a": 7.171, "b": 12.419, "c": 8.046, "beta": 107.3}, "sites": [["Rb", "2a", 0, 0, 0], ["Rb", "4g", 0, 0.3341, 0], ["Ce", "2d", 0, 0.5, 0.5], ["Dy", "4h", 0, 0.1667, 0.5], ["S", "4i", 0.2225, 0, 0.6928], ["S", "8j", 0.2352, 0.3291, 0.6929]]}}, "values": {"formation_energy_eV_per_atom": -2.159, "energy_above_hull_meV_per_atom": 4, "band_gap_eV": 0.77, "gap_is_direct": true, "least_direct_gap_eV": 0.77, "density_g_per_cm3": 4.56, "volume_Å3_per_atom": 27.76, "magnetic_order_without_the_4f_moments_of_Dy": "antiferromagnetic", "kind_of_order_is_decided_in_this_method": false, "net_moment_without_the_4f_moments_of_Dy_μB_per_formula_unit": 0.0, "dimensions_of_bonding": 3, "is_polar": false, "nearest_neighbours_Å": {"Dy–S": 2.77, "Ce–S": 2.86, "Rb–S": 3.27}, "neighbours": {"Rb1": "6 S (2 at 3.27 and 4 at 3.34 Å) [RbS₆ octahedron, angles 75 to 105°]", "Rb2": "6 S (2 at 3.28, 2 at 3.33 and 2 at 3.34 Å) [RbS₆ octahedron, angles 75 to 105°]", "Ce": "6 S at 2.86 Å [CeS₆ octahedron, angles 85 to 95°]", "Dy": "6 S at 2.77 Å [DyS₆ octahedron, angles 84 to 94°]", "S1": "2 Dy at 2.77 Å, 1 Ce at 2.86 Å and 3 Rb (1 at 3.27 and 2 at 3.33 Å)", "S2": "2 Dy at 2.77 Å, 1 Ce at 2.86 Å and 3 Rb (1 at 3.28 and 2 at 3.34 Å)"}, "lowest_mixture_of_other_formulas": [{"formula": "RbDyS2", "space_group": "R-3m", "share_of_atoms": 0.667, "formation_energy_eV_per_atom": -2.182, "structure_is_from": "the Materials Project"}, {"formula": "RbCeS2", "space_group": "R-3m", "share_of_atoms": 0.333, "formation_energy_eV_per_atom": -2.128, "structure_is_from": "the Materials Project"}], "energy_above_that_mixture_meV_per_atom": 4}, "notes_on_the_results": {"notes": ["Through its 6 S, Ce shares edges with 6 Dy. Through its 6 S, Dy shares edges with 3 Ce and 3 Dy. That count leaves out Rb.", "The magnetic order is undecided, since the lowest states are too close to rank with confidence. The spins lie 7.1 Å or more apart and hardly couple, so they would be paramagnetic at all but the lowest temperatures."]}, "run_times": {"relaxation_and_ground_state": ["The learned potential PET-OMat, first guess at the structure, which DFT may not use (12 atoms): 8 s on 4 vCPUs (AMD EPYC).", "Our DFT code, r²SCAN+rVV10 single point, 4 runs (12 atoms): from 16 s (36 k-points, light settings) to 55 s (30 k-points, spin-polarised) on 4 vCPUs (Intel Xeon), summing to 2.4 min.", "Our DFT code, r²SCAN+rVV10 single point, 4 runs (24 atoms, spin-polarised): from 25 s (18 k-points, light settings) to 1.9 min (72 k-points) on 16 vCPUs (Intel Xeon), summing to 3.2 min.", "Our DFT code, r²SCAN+rVV10 relaxation (12 atoms, 63 k-points, spin-polarised, 4 steps): 60 s on 16 vCPUs (Intel Xeon).", "Our DFT code, r²SCAN+rVV10 single point, 5 runs (spin-polarised): from 20 s (24 atoms, 21 k-points, light settings) to 56 s (12 atoms, 192 k-points) on 16 vCPUs (Intel Xeon), summing to 3.1 min.", "Our DFT code, r²SCAN+rVV10 single point, 2 runs (12 atoms, spin-polarised, light settings): 59 s (36 k-points) and 61 s (42 k-points) on 4 vCPUs (Intel Xeon).", "Our DFT code, r²SCAN+rVV10 single point with band energies, 2 runs (24 atoms, 72 k-points, spin-polarised): 1.9 min (bands at 14 k-points) and 6.1 min (bands at 128 k-points) on 16 vCPUs (Intel Xeon).", "Together these used 4.4 vCPU-hours."]}}